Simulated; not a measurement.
{"formula": "Ba2FeTiO6", "space_group": "Fm-3m", "property": "magnetic ground state among collinear orders", "method": {"name": "r²SCAN+U (U = 2.5 eV on Fe and 1.4 eV on Ti)", "program": "dft", "known_error": "On oxides and halides with a U in our tests, it told rightly whether a magnet has a net moment or is an antiferromagnet in 158 of 184, missed measured ordered moments by 0.3 μB on average, and gave an order to 10 of 11 that really have none. Its competing phases and elements may have used any of our builds. Put on one zero, their energies agreed within 0.13 meV per atom in nine of ten, but about one magnetic run in fifty ended in another state."}, "notes": ["The moments are spins alone, and a site's is that within a sphere whose radius is about 0.4 of its atom's shortest bond.", "In our tests on oxides, the gap in r²SCAN with a U missed measured ones by 0.5 eV on average, and was about as often too wide as too narrow."], "caution": "Some of these results are doubtful; see the notes after them.", "structure": {"cell": {"a": 7.977}, "sites": [["Ba", "8c", 0.25, 0.25, 0.25], ["Fe", "4a", 0, 0, 0], ["Ti", "4b", 0.5, 0.5, 0.5], ["O", "24e", 0.249, 0, 0]], "relaxed_in": "r²SCAN+U (U = 2.5 eV on Fe and 1.4 eV on Ti)", "starting_structure": "a calculated one from the Alexandria database"}, "values": {"magnetic_order": "ferromagnetic", "kind_of_order_is_decided_in_this_method": false, "net_moment_μB_per_formula_unit": 4.0, "magnetisation_T": 0.37, "site_moments_μB": {"Fe": [4.01, 2.97], "Ti": 0.05, "O": [0.07, -0.02]}, "list_of_orders_from_another_structure_or_filling": [{"order": "spins opposed in 2/3 of the Fe–Fe pairs at 5.64 Å", "energy_meV_per_magnetic_atom": -10.8}, {"order": "parallel spins", "energy_meV_per_magnetic_atom": 0}, {"order": "spins opposed in half of the Fe–Fe pairs at 5.64 Å", "energy_meV_per_magnetic_atom": 210}, {"order": "no moments", "energy_meV_per_magnetic_atom": 2511}]}, "ground_state": {"method": "r²SCAN+U", "program": "dft", "energy_above_hull_meV_per_atom": 53}, "notes_on_the_results": {"notes": ["By their coarse meshes of k-points, the list's energies can be several meV off.", "The runs in the list of orders had another structure, spin state or filling of the orbitals than the ground state, so their energies don't measure the coupling of its spins.", "The crystal lies 53 meV per atom above another structure of this formula, one from our own calculations in space group R3m.", "The magnetic order is undecided, since an order that lay near or below parallel spins in rougher runs has no final run on this structure. The values are for the lowest that has one.", "This is the lowest state found from eight collinear starts. The list's distances and energies, per Fe, are from rougher runs with fewer k-points, on the structure to which parallel spins first relaxed. With the two compared states relaxed and with the full k-points, the best other state (spins opposed in half of the pairs at 5.64 Å) lies 26 meV per Fe higher.", "Parallel spins gain 105 meV per Fe on leaving the crystal's symmetry, under which the electrons share a degenerate level's orbitals equally. That comes from filling some of those orbitals rather than others, together with the distortion, and mostly from the filling if the atoms hardly move.", "A distortion to a lower symmetry shifts atoms by up to 0.08 Å, which is averaged out in the structure that is given. Before that averaging, half of Fe has 6 O at 1.92 Å and half has 6 O at 2.05 Å.", "Another order, which lay 10.8 meV per Fe below parallel spins in the rougher runs, has no final run on this state's structure. So their lead may be smaller."]}}